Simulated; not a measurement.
{"formula": "Y2NiRh4As3", "space_group": "P-4m2", "property": "relaxed structure and formation energy", "method": {"name": "r²SCAN", "program": "dft", "known_error": "On magnetic metals in our tests, it missed measured formation enthalpies by 0.08 eV per atom and volumes by 2% on average. Its competing phases and elements may have used any of our builds. Put on one zero, their energies agreed within 0.13 meV per atom in nine of ten, but about one magnetic run in fifty ended in another state."}, "notes": ["A learned potential took the relaxation's first steps, and DFT finished it. No distortion of lower symmetry was looked for, except any that an order of spins or orbitals brings, so the crystal may be unstable against one.", "The hull is built from a list of measured and predicted phases of these elements, in the same method. Most of those were relaxed by a learned potential and then loosely by DFT, which in a few left the potential's cell as it was.", "In our tests the cohesive energies of 22 transition metals missed by 0.4 eV per atom on average, and a compound carries its elements' errors in proportion.", "The states at the Fermi level are averaged over about 0.1 eV.", "A label such as Rh1 counts that element's sites, in the structure's order.", "Our list of phases has no other structure of this formula, so none was compared.", "r²SCAN can give a metal moments that are too large, or that the real one lacks, and can choose the wrong order."], "caution": "Some of these results are doubtful; see the notes after them.", "structure": {"cell": {"a": 4.114, "c": 10.063}, "sites": [["Y", "2g", 0, 0.5, 0.2414], ["Ni", "1a", 0, 0, 0], ["Rh", "1c", 0.5, 0.5, 0.5], ["Rh", "1d", 0, 0, 0.5], ["Rh", "2g", 0, 0.5, 0.8735], ["As", "1b", 0.5, 0.5, 0], ["As", "2g", 0, 0.5, 0.6399]], "relaxed_in": "r²SCAN", "before_relaxation": {"source": "a calculated one from the Alexandria database", "space_group": "P-4m2", "cell": {"a": 4.141, "c": 10.19}, "sites": [["Y", "2g", 0, 0.5, 0.2381], ["Ni", "1a", 0, 0, 0], ["Rh", "1c", 0.5, 0.5, 0.5], ["Rh", "1d", 0, 0, 0.5], ["Rh", "2g", 0, 0.5, 0.8703], ["As", "1b", 0.5, 0.5, 0], ["As", "2g", 0, 0.5, 0.6387]]}}, "values": {"formation_energy_eV_per_atom": -0.897, "energy_above_hull_meV_per_atom": 53, "cohesive_energy_eV_per_atom": 5.22, "band_gap_eV": 0.0, "states_at_fermi_level_per_eV_per_atom": 0.5, "unenhanced_sommerfeld_coefficient_mJ_per_K2_per_mol_of_atoms": 1.19, "density_g_per_cm3": 8.51, "volume_Å3_per_atom": 17.03, "magnetic_order": "ferromagnetic", "kind_of_order_is_decided_in_this_method": false, "net_moment_μB_per_formula_unit": 0.71, "dimensions_of_bonding": 3, "is_polar": false, "nearest_neighbours_Å": {"Rh–As": 2.35, "Ni–Rh": 2.42, "Y–Rh": 3.13}, "neighbours": {"Y": "8 Rh (4 at 3.13 and 4 at 3.32 Å), 6 As (4 at 3.14 and 2 at 3.18 Å) and 2 Ni at 3.18 Å [YAs₆ trigonal prism]", "Ni": "4 Rh at 2.42 Å, 4 As at 2.91 Å and 4 Y at 3.18 Å", "Rh1 and Rh2": "4 As at 2.49 Å, 4 Rh at 2.91 Å and 4 Y at 3.32 Å [RhAs₄ tetrahedron]", "Rh3": "3 As (1 at 2.35 and 2 at 2.42 Å), 2 Ni at 2.42 Å and 4 Y at 3.13 Å", "As1": "4 Rh at 2.42 Å, 4 Ni at 2.91 Å and 4 Y at 3.18 Å", "As2": "5 Rh (1 at 2.35 and 4 at 2.49 Å) and 4 Y at 3.14 Å"}, "lowest_mixture_of_other_formulas": [{"formula": "Y6Rh20As13", "space_group": "P-3", "share_of_atoms": 0.403, "formation_energy_eV_per_atom": -0.912, "structure_is_by_analogy": true}, {"formula": "Y3Rh7As4", "space_group": "C2/m", "share_of_atoms": 0.386, "formation_energy_eV_per_atom": -0.99, "structure_is_from": "Alexandria"}, {"formula": "YAs", "space_group": "Fm-3m", "share_of_atoms": 0.11, "formation_energy_eV_per_atom": -1.816, "structure_is_from": "the Materials Project"}, {"formula": "Ni", "share_of_atoms": 0.1}], "energy_above_that_mixture_meV_per_atom": 53}, "notes_on_the_results": {"notes": ["Another state ties with parallel spins, which are shown by convention.", "Through its 6 As, Y shares faces with 2 Y, edges with 2 Y, 2 Ni and 9 Rh, and corners with 8 Y (Y–As–Y 126 to 135°), 4 Ni and 10 Rh. Through its 4 As, Ni shares edges with 4 Y, 4 Ni and 4 Rh, and corners with 8 Y, 4 Ni (Ni–As–Ni 180°) and 8 Rh. Through their 4 As, Rh1 and Rh2 each share edges with 4 Y and 4 Rh, and corners with 8 Y and 8 Rh (Rh–As–Rh 111 to 124°). Through its 3 As, Rh3 shares edges with 5 Y and 2 Ni, and corners with 2 Y, 4 Ni and 10 Rh (Rh–As–Rh 106 to 124°).", "The formation energy is relative to hcp Y (ferromagnetic in r²SCAN, unlike the real metal; the moments lower that metal by about 40 meV per Y atom), ferromagnetic fcc Ni, fcc Rh and black As (not its usual form).", "The magnetic order is undecided, since the lowest states are too close to rank with confidence."]}, "run_times": {"relaxation_and_ground_state": ["The learned potential PET-OMat, first guess at the structure, which DFT may not use (10 atoms): 13 s on 4 vCPUs (AMD EPYC).", "r²SCAN single point, 7 runs: from 12 s (10 atoms, 196 k-points, light settings) to 51 s (20 atoms, 98 k-points, spin-polarised, light settings) on 4 vCPUs (AMD EPYC), summing to 3.0 min.", "r²SCAN single point, 7 runs (spin-polarised): from 17 s (10 atoms, 576 k-points) to 3.5 min (40 atoms, 216 k-points) on 16 vCPUs (AMD EPYC), summing to 7.6 min.", "r²SCAN relaxation, 2 runs (spin-polarised, 5 steps): 23 s (10 atoms, 256 k-points) and 3.1 min (40 atoms, 60 k-points) on 16 vCPUs (AMD EPYC).", "r²SCAN single point (20 atoms, 100 k-points, spin-polarised, light settings): 1.9 min on 4 vCPUs (AMD EPYC).", "r²SCAN single point (20 atoms, 108 k-points, spin-polarised, light settings): 38 s on 16 vCPUs (AMD EPYC).", "r²SCAN single point with band energies (10 atoms, 864 k-points, bands at 148 k-points, spin-polarised): 43 s on 16 vCPUs (AMD EPYC).", "Together these used 3.7 vCPU-hours."]}}